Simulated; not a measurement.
{"what": "Modifying a surface, as before an etch: added HCl, on AlN(0001), with NH₂ on three in four of the top Al atoms and NH₃ on the rest", "coverage": "8 HCl molecules in the cell, which is 8.0 per nm², or 2/3 for each (1×1) cell of the unreconstructed face", "series": "The coverage changes, through 1, 2, 4, 6 and 8 in the cell.", "method": "Plane-wave PAW DFT in our DFT code, with a smooth cutoff centred on 570 eV, a Γ-centred 2×2 mesh, a dipole correction, and Gaussian smearing of 0.02 eV, extrapolated to zero. Slabs and gases were relaxed in r²SCAN+rVV10. RPBE, rev-vdW-DF2 and HSE06 are single points on the r²SCAN+rVV10 structures and lattice, and of those only rev-vdW-DF2 has dispersion. The cell keeps the untreated lattice, so a modified layer can be strained. Energies have no zero-point, thermal or spin–orbit terms, and none is a barrier. Each slab's energy had a search for lower electronic states, spin-polarised ones included (a lighter one in HSE06). Each gas is the lowest of a few shapes, in each functional's own lowest spin, which needn't be the measured ground state.", "starting_surface": "Al₄₈H₃₆N₆₀, over 100.1 Å². The slab was cut from the bulk crystal, with 4 bilayers, and H on three in four of the back's N atoms, which fills its bands. The lowest 2 bilayers and those H are held. The best arrangements from annealing with the learned potential PET-MAD-S were at most 0.01 eV lower in DFT. The slab is undoped, so the field of the crystal's spontaneous polarisation isn't screened by carriers. Its lowest empty level lies at its back, which narrows its gap and can take an adsorbate's electron.", "search": "Basin hopping with short anneals, on the learned potentials PET-MAD-XS and PET-MAD-S (1.6), which have no spin, tried 13,136 structures, with the added atoms on the surface, in its bonds and beneath it. From the lowest, 200 more were tried on another learned potential. The lowest structures on like materials, at a neighbouring coverage (after a further search) and with other added elements were also tried here, first on a learned potential. The structure shown was missed by this coverage's own search, and found by a further search from a neighbouring coverage's lowest. The surface's own atoms could move, but none was added or lost. A structure didn't count if a molecule had come off (but for a hydride that hydrogen bonds hold), if two like added atoms had bonded, if one lay among the held atoms, or if it stood over 6 Å above the starting top. DFT calculated 28 of them and relaxed 26, with PET-MAD-S choosing the optimiser's steps. The lowest in this cell needn't be the real surface's form, nor one that it can reach.", "known_errors": "This surface's values haven't been checked against measurements. On elemental metals, r²SCAN+rVV10 overbound 14 measured adatoms by a mean 12% of their bonds (0.41 eV), and RPBE erred by 5%. Against nine measured enthalpies of reactions among main-group gases, the bare electronic energies were off by a mean 2% (0.16 eV) in r²SCAN+rVV10, 8% in RPBE, 5% in rev-vdW-DF2 and 2% in HSE06. Against four of tungsten's fluorides, which also lack spin–orbit coupling, r²SCAN+rVV10 overbound by a mean 7% (0.9 eV). Removal energies haven't been checked against measurements, and aren't etch rates. They can jump by several eV between coverages, with how well the hole heals. Of about 1,600 whose remaining atoms another calculation also reached, a fifth were over 10% lower with the rest in its lowest known form. RPBE's removal energies can be far below the others'. In one test each on Si, TiN and HfO₂, relaxing the slabs in RPBE at its own volume raised them by 1, 5 and 19% (up to 0.65 eV), which closed under a fifth of that difference. A second search, twice as hard and from another seed, ended over 0.05 eV a cell above or below the first in 3 of 78 plain overlayers, and in 33 of 76 rebuilt layers. Those 33 differed by a median 3% of the mean reaction energy (0.04 eV), and four by over 10%. On the same structures and one k-point, VASP differed from our DFT code by a mean 0.7% in both 173 reaction energies (0.01 eV) and 100 removal energies (0.03 eV). Lower structures can still have been missed. A rebuilt layer's shift of levels depends on the structure that its search ended in, which all the methods share. In 76 such layers a second search moved it by a mean 22% (0.24 eV) in r²SCAN+rVV10, and by up to 2 eV, with a change of sign. It moved 78 plain overlayers' shifts by a mean 4%, and seven of those by 0.05 to 0.5 eV.", "lowest_structure_in_r²SCAN+rVV10": "Back bonds broken in the cell: 9. Added atoms that lie beneath a neighbour, other than H on N, O or a halogen: 1. Atoms other than H, N, O, S and halogens that lie over 1.2 Å from the starting places that they best match: 3 Al (up to 4.5 Å; 3 lifted by over 1.5 Å, and at most 3.3). Still whole: 0 of the 8 HCl. New bonds to the starting surface's terminal groups aren't counted, though those can take part. Formed, and still on the surface: 1 NH₄⁺.", "reaction_energies_eV (negative is downhill)": [{"reaction": "HCl(g) → HCl(surface, split or whole)", "mean_from_the_starting_surface": {"r²SCAN+rVV10": -1.48, "RPBE": -0.99, "rev-vdW-DF2": -1.37, "HSE06": -1.26}, "methods_on_its_sign": "they agree", "mean_from_6_to_8_in_the_cell": {"r²SCAN+rVV10": -1.21, "RPBE": -0.72, "rev-vdW-DF2": -1.08, "HSE06": -1.0}}], "taking_off_an_atom": {"about": "The energy to take one atom of the surface into the gas, alone or with ligands from within 5 Å. PET-MAD-S ranked up to 12 unlike atoms that have enough within that reach, mostly with only their own and the nearest others, and DFT relaxed what the easiest of those left behind. That had no further search, so each value is an upper bound on its reaction's energy in this cell. A lone atom was taken from a modified site. Bonds and moves are net changes, since a like atom can drop into the hole. Only these products were tried.", "from_this_surface": [{"leaves_as": "AlCl₃(g)", "its_unpaired_electrons_in_r²SCAN+rVV10": 0, "energy_eV": {"r²SCAN+rVV10": 3.77, "RPBE": 1.55, "rev-vdW-DF2": 3.42, "HSE06": 2.68}, "methods_on_the_sign": "they agree", "bonds_cut": {"Al–N": 3}, "its_ligands": "It had 2 of its 3 ligands, and took 1 from other atoms.", "atoms_tried": 3, "largest_move_of_the_rest_Å": 3.76}, {"leaves_as": "NH₃(g)", "its_unpaired_electrons_in_r²SCAN+rVV10": 0, "energy_eV": {"r²SCAN+rVV10": 0.9, "RPBE": 0.21, "rev-vdW-DF2": 0.86, "HSE06": 0.57}, "methods_on_the_sign": "they agree", "bonds_cut": {"Al–N": 1}, "its_ligands": "It had 3 of its 3 ligands already.", "atoms_tried": 4, "largest_move_of_the_rest_Å": 3.41}]}, "the_modified_layer": {"about": "All in r²SCAN+rVV10, as means over each group. For the surface's own atoms, two numbers are the values before and after the modification. Bonds are judged by distance. A back bond joins two of the starting surface's atoms, other than H and terminal groups, and counts as broken once it's 25% longer or another atom has gone into it. ICOHP (more negative for a stronger covalent bond, and not a bond energy) and the bond order ICOBI come from our DFT code's own, still provisional projection, and compare only between bonds of the same elements. Bader's charges are left out where their basins are in doubt. Löwdin's depend on the projection, and show only trends.", "added_atoms": [{"atoms": "4 Cl, bonded to 1 Al", "height_over_those_Å": 1.53, "Bader_charge_e": -0.82, "Löwdin_charge_e": -0.42, "Cl–Al": {"length_Å": 2.318, "range_Å": [2.17, 2.47], "ICOHP_eV": -5.25, "ICOBI": 0.59}}, {"atoms": "3 Cl, held by hydrogen bonds alone", "Bader_charge_e": -0.78, "Löwdin_charge_e": -0.65}, {"atoms": "1 Cl, bonded to 1 Al, with at least one of those over 0.6 Å above it", "height_over_those_Å": -0.98, "Bader_charge_e": -0.82, "Löwdin_charge_e": -0.39, "Cl–Al": {"length_Å": 2.328, "ICOHP_eV": -4.85, "ICOBI": 0.5}}, {"atoms": "8 H, bonded to 1 N", "height_over_those_Å": 0.48, "Bader_charge_e": 0.39, "Löwdin_charge_e": 0.31, "H–N": {"length_Å": 1.021, "ICOHP_eV": -9.1, "ICOBI": 0.83}}], "lowest_and_highest_added_atom_over_the_starting_top_Å": [-2.77, 4.69], "mean_distance_to_the_nearest_like_added_atom_Å": {"Cl": 3.44, "H": 2.39}, "the_surface's_atoms": [{"atoms": "1 Al, bonded to 1 Cl of the added atoms", "rise_Å": -0.13, "Bader_charge_e": [2.5, 2.5], "change_of_Löwdin_charge_e": -0.09, "back_bonds_an_atom": {"before": 3.0, "kept": 3.0}, "kept_back_bonds": {"to": "N", "length_Å": [1.9, 1.857], "ICOHP_eV": [-5.55, -5.86], "ICOBI": [0.6, 0.642]}}, {"atoms": "2 lifted Al, bonded to 2 Cl of the added atoms", "rise_Å": 3.06, "Bader_charge_e": [2.5, 2.52], "change_of_Löwdin_charge_e": -0.1, "back_bonds_an_atom": {"before": 3.0, "kept": 0.0, "broken": 3.0}}, {"atoms": "6 N, bonded to 1 H of the added atoms", "rise_Å": 0.01, "Bader_charge_e": [-2.49, -2.07], "change_of_Löwdin_charge_e": 0.09, "back_bonds_an_atom": {"before": 4.0, "kept": 3.0, "broken": 1.0}, "kept_back_bonds": {"to": "Al", "length_Å": [1.894, 1.895], "ICOHP_eV": [-5.63, -5.5], "ICOBI": [0.606, 0.585]}}, {"atoms": "2 lifted N, bonded to 1 H of the added atoms", "rise_Å": 3.44, "Bader_charge_e": [-1.48, -1.2], "change_of_Löwdin_charge_e": 0.19}], "broken_back_bonds_in_the_cell": 9, "held_by_hydrogen_bonds_alone": {"NH₄⁺": 1, "Cl⁻": 3}}, "levels_eV": {"about": "The edges are the highest filled and lowest empty levels on the mesh, from the vacuum over the top face. The whole slab's are often states of its untreated back, so the upper half's take only levels with a third or more of their weight above about the starting slab's middle, and can jump by 1 eV or more as a level crosses that share. They are a thin slab's, which may be surface states, and aren't the bulk's ionisation energy or electron affinity.", "edges": {"r²SCAN+rVV10": {"before": {"whole_slab": [-5.17, -2.33], "upper_half": [-5.17, -0.79]}, "after": {"whole_slab": [-5.6, -2.99], "upper_half": [-5.6, -1.16]}}, "HSE06": {"before": {"whole_slab": [-5.81, -2.39], "upper_half": [-5.81, -0.76]}, "after": {"whole_slab": [-6.2, -3.1], "upper_half": [-6.2, "none near the gap"]}}}, "rise_of_the_vacuum_level_over_the_held_atoms'_potential": {"r²SCAN+rVV10": 0.66, "RPBE": 0.69, "rev-vdW-DF2": 0.63, "HSE06": 0.71}}, "other_structures": {"others_that_r²SCAN+rVV10_relaxed_to_within_0.01_to_0.2_eV_a_cell": 4, "some_with_other_sites_or_bonds (which needn't be the next lowest)": [{"r²SCAN+rVV10_energy_above_this_one_eV_a_cell": 0.02, "added_atoms": "8 H bonded to 1 N; 4 Cl held by hydrogen bonds alone; 3 Cl bonded to 1 Al; 1 Cl bonded to 1 Al, with at least one of those over 0.6 Å above it. Broken bonds of the surface's own: 9."}, {"r²SCAN+rVV10_energy_above_this_one_eV_a_cell": 0.14, "added_atoms": "8 H bonded to 1 N; 4 Cl bonded to 1 Al; 4 Cl held by hydrogen bonds alone. Broken bonds of the surface's own: 3."}, {"r²SCAN+rVV10_energy_above_this_one_eV_a_cell": 0.41, "added_atoms": "8 H bonded to 1 N; 4 Cl bonded to 1 Al; 4 Cl held by hydrogen bonds alone. Broken bonds of the surface's own: 0."}]}, "structure": {"about": "Relaxed in r²SCAN+rVV10, in Cartesian Å, and without its 57 deepest atoms.", "cell": [[10.752, 0.0, 0.0], [-5.376, 9.311, 0.0], [0.0, 0.0, 31.0]], "added": ["H 3.39 8.61 18.20", "H 1.04 2.04 16.43", "Cl -4.36 7.72 16.38", "Cl 7.79 1.85 16.00", "Cl 0.60 7.75 15.86", "Cl 3.01 3.65 15.67", "Cl 3.64 7.59 14.26", "Cl -1.07 4.82 14.19", "Cl 4.45 1.78 13.30", "Cl 9.78 1.46 13.13", "H 3.92 0.84 10.82", "H 5.36 7.95 10.78", "H -1.45 3.93 10.76", "H 5.38 1.71 10.76", "H 3.85 7.11 10.75", "H -0.02 4.80 10.74"], "others": ["N 3.44 8.57 17.19", "H 4.39 8.28 16.89", "H 2.75 7.91 16.83", "H 8.54 0.20 16.78", "H 3.43 1.20 16.49", "H -2.77 9.13 16.09", "H 6.40 5.48 16.03", "H 6.87 3.85 15.94", "H 5.27 4.28 15.91", "N 3.22 0.57 15.72", "H 0.37 0.75 15.67", "N 6.20 4.57 15.60", "N 0.73 1.70 15.52", "H 4.11 0.14 15.49", "H -0.07 2.28 15.26", "Al 2.34 1.72 14.28", "Al 1.24 7.75 13.78", "Al 6.26 4.66 13.70", "H -1.07 7.05 13.51", "H 7.13 2.44 13.49", "H 3.96 4.18 13.47", "H -3.01 8.67 13.45", "H -2.76 6.20 13.44", "H 2.28 5.69 13.42", "H -4.52 9.24 13.40", "H 6.56 7.02 13.40", "H 2.04 3.89 13.37", "H -1.02 8.69 13.36", "H 7.88 0.43 13.33", "H 4.24 5.78 13.26", "H 0.66 3.14 13.20", "H 8.22 3.56 13.19", "H 6.27 0.68 13.14", "H 0.67 5.54 13.13", "N 1.82 0.14 13.10", "N 7.06 6.22 13.01", "N -0.63 7.82 13.01", "N 1.66 3.03 12.99", "N 4.55 4.84 12.96", "N 7.25 3.29 12.94", "N 7.03 0.04 12.91", "N 1.51 6.11 12.90", "Al 1.79 0.06 11.15", "Al -0.88 7.72 11.10", "Al 1.82 3.08 11.07", "Al -3.55 6.22 11.06", "Al 7.16 3.13 11.04", "Al 4.46 4.64 11.04", "Al 1.75 6.21 11.02", "Al 1.83 9.29 11.01", "Al 9.84 1.48 10.96", "N -4.42 7.81 10.50", "N -1.83 9.26 10.49", "N -1.84 6.30 10.48", "N 6.27 4.68 10.48", "N 0.90 1.55 10.47", "N 3.53 6.18 10.45", "N 0.89 7.76 10.44", "N 3.51 3.23 10.44", "N 6.34 1.58 10.43", "N 0.93 4.64 10.42", "N 8.92 3.05 10.42", "N 8.91 0.05 10.40", "Al -1.79 6.21 8.64", "Al 3.58 3.11 8.62", "Al 3.58 9.30 8.58", "Al -1.79 9.31 8.57", "Al 6.27 4.67 8.57", "Al 0.90 1.55 8.57", "Al -4.48 7.77 8.57", "Al 0.89 7.76 8.56", "Al 3.59 6.21 8.54", "Al 6.27 1.55 8.53", "Al 0.89 4.64 8.53", "Al -1.79 3.11 8.52", "N 4.47 1.55 7.97", "N -3.59 6.21 7.96", "N 4.49 7.75 7.96", "N 1.80 0.00 7.96", "N -0.90 4.66 7.96", "N -0.90 7.76 7.95", "N 4.49 4.66 7.95", "N 1.79 6.21 7.95", "N 7.16 3.11 7.95", "N -0.89 1.55 7.95", "N 1.79 3.09 7.94", "N 1.78 9.31 7.94"]}, "run_times": ["r²SCAN+rVV10 relaxation of the starting surface in our DFT code, with other functionals' single points (144 atoms): 1,039 s on 16 vCPUs (Intel Xeon).", "r²SCAN+rVV10 relaxations of a gas in our DFT code, with other functionals' single points, 3 runs (2 to 4 atoms): 56 to 291 s each on 8 vCPUs (AMD EPYC).", "relaxations with the treatment undone, on the learned potential PET-MAD-S (1.6): 45 s on 16 vCPUs (AMD EPYC 9755).", "HSE06 single points in our DFT code, from r²SCAN+rVV10's states (144 atoms): 499 s on 32 vCPUs (Intel Xeon).", "basin hopping on the learned potentials PET-MAD-XS and PET-MAD-S (1.6), 3 runs (160 atoms): 5,769 to 14,172 s each on 16 vCPUs (AMD EPYC, Intel Xeon).", "basin hopping on the learned potentials PET-MAD-XS and PET-MAD-S (1.6) (160 atoms): 7,436 s on 32 vCPUs (AMD EPYC).", "random changes to structures, with no calculation: 8 s on 4 vCPUs (AMD EPYC).", "relaxations with a learned potential, and not DFT, 6 runs (160 atoms): 2 to 47 s each on one shared H100.", "r²SCAN+rVV10 relaxations of a coverage's candidates in our DFT code, with other functionals' single points, 3 runs (160 atoms): 1,185 to 6,258 s each on 16 vCPUs (AMD EPYC 9755, Intel Xeon).", "r²SCAN+rVV10 relaxations of the surfaces that products leave behind, in our DFT code, with other functionals' single points (156 atoms): 1,910 s on 16 vCPUs (AMD EPYC 9755).", "HSE06 single points in our DFT code, from r²SCAN+rVV10's states (160 atoms): 69 s on one H100."]}